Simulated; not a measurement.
{"formula": "NiCu3", "space_group": "P-6m2", "property": "magnetic ordering temperature, exchange couplings and magnons", "method": {"name": "r²SCAN linear response, with a classical Monte Carlo", "program": "The DFT code and UppASD 6.0.2"}, "notes": ["The spins are turned slightly, with all the electrons free to relax, and the energy is mapped on E = −Σ J e·e over pairs of unit vectors, so a positive J favours parallel spins.", "The Curie–Weiss temperature is much rougher than an ordering temperature, and can have the wrong sign where couplings compete.", "A coupling's neighbours are the number of such pairs that an atom of its first site has, on average."], "caution": "Some of these results are doubtful; see the notes after them.", "values": {"neel_temperature_K": 64, "mean_field_temperature_K": 127, "curie_weiss_temperature_K": 122, "model_keeps_the_order": true, "magnon_bandwidth_meV": 360, "mean_spins_with_what_they_induce_μB": {"Ni": 0.31}, "chief_couplings": [{"pair": "Ni–Ni", "distance_Å": 2.5, "neighbours": 6, "spins": "parallel", "J_meV": 4.74}, {"pair": "Ni–Ni", "distance_Å": 4.32, "neighbours": 6, "spins": "parallel", "J_meV": 2.05}, {"pair": "Ni–Ni", "distance_Å": 4.99, "neighbours": 6, "spins": "parallel", "J_meV": -1.64}, {"pair": "Ni–Ni", "distance_Å": 6.61, "neighbours": 12, "spins": "parallel", "J_meV": 0.77}, {"pair": "Ni–Ni", "distance_Å": 7.49, "neighbours": 6, "spins": "parallel", "J_meV": -1.2}, {"pair": "Ni–Ni", "distance_Å": 9.66, "neighbours": 12, "spins": "opposed", "J_meV": -0.11}, {"pair": "Ni–Ni", "distance_Å": 11.44, "neighbours": 12, "spins": "parallel", "J_meV": -0.46}, {"pair": "Ni–Ni", "distance_Å": 12.48, "neighbours": 6, "spins": "parallel", "J_meV": 0.46}]}, "structure": {"cell": {"a": 2.497, "c": 8.264}, "sites": [["Ni", "1a", 0, 0, 0], ["Cu", "1b", 0, 0, 0.5], ["Cu", "2h", "1/3", "2/3", 0.247]], "relaxed_in": "r²SCAN", "starting_structure": "a calculated one from the Alexandria database"}, "ground_state": {"method": "r²SCAN", "program": "dft", "energy_above_hull_meV_per_atom": 29, "magnetic_order": "antiferromagnetic", "kind_of_order_is_decided_in_this_method": false}, "notes_on_the_results": {"notes": ["In this calculation it is a metal.", "All of one atom's couplings add up to: Ni +32.9 meV. In such a sum each counts as positive where it favours this order. The model fades them out between 12 and 24 Å, and each sum is of the faded ones, though the chief couplings are given whole. In the model, parallel spins lie 0.71 meV per spin above this order, with the structure held.", "In the model this order is stable against every small turn, so no spiral, canting or other order lies lower.", "In one direction its order has next to no stiffness, since its layers or chains are hardly coupled or since couplings cancel, and a lone layer or chain of such spins never quite orders. So the Monte Carlo's figure is only an estimate: the temperature at which the order spreads across the finite sample that was simulated, or across one of its layers. Whether and where the real crystal orders would depend on its anisotropy and on quantum fluctuations, which are left out. Couplings that oppose this order cancel 48% of those that favour it. The Monte Carlo's figure is sensitive to errors in that share.", "The magnons are from linear spin-wave theory without anisotropy, and long waves travel at 8.2 km/s in the fastest direction. The long waves' speed in the slowest direction couldn't be settled. But the long waves depend too much on distant couplings for that to be given as a value. The higher magnons would be broadened by the electrons' spin flips. The model holds these small moments at a fixed size, so its magnons may be far off.", "The response is on a k-mesh of 1,200 points, with a smearing of 0.1 eV.", "Moments this small change their size as they turn, which the model leaves out, so the temperatures may be wrong by a factor of two or more.", "A metal's distant couplings converge slowly. In our test on 142 metals of up to 16 atoms, by the force theorem, a k-mesh 1.5 times as fine, with the couplings faded out by 36 Å, changed the mean-field temperature by a median 1%. It changed those stiffnesses and magnon speeds that we would give as values by a median 3%, and one in ten by over 14%, and it reversed the order's stability against small turns in 9 of the metals.", "The remaining notes are on the crystal's structure and ground state.", "The magnetic order is undecided, since the lowest states are too close to rank with confidence. DFT often gives a metal weak moments that the real one lacks, so this one's may not be real."]}, "run_times": {"this_property": ["r²SCAN single point (8 atoms, 242 k-points, spin-polarised, light settings): 18 s on 4 vCPUs (AMD EPYC).", "r²SCAN single point with exchange couplings (8 atoms, 1,200 k-points, spin-polarised): 5.0 min on 8 vCPUs (Intel Xeon).", "UppASD, classical Heisenberg Monte Carlo temperature scan with the model's ground state and spin waves (2 spins and 1,276 couplings per cell, supercells of some thousands of spins): 6.7 min on 4 vCPUs (AMD EPYC).", "Together these used 68 vCPU-minutes."]}}